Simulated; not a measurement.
{"material": "amorphous Zn₆₄Si₂₈In₈ oxide", "family": "amorphous oxide semiconductors", "design": {"base": "Zn", "second": "Si", "second_percent": 28, "third": "In", "third_percent": 8, "fourth": null, "fourth_percent": 0}, "nominal_atomic_percent": {"In": 3.45, "O": 56.9, "Si": 12.07, "Zn": 27.59}, "method": "One cell of this glass, which learned potentials quenched from the melt and DFT then relaxed. One cell's values scatter about the glass's. Springs kept the hot anions from pairing. So fast a quench leaves more disorder than a real glass has, and the composition may really crystallise or unmix. VASP then calculated the cells in r²SCAN+rVV10 at one k-point, without spin. A cell counts as relaxed if no force is over 0.15 eV/Å. A learned potential proposes how the ions follow a strain or a field, and directions in which it slides are pinned. That can leave one cell's modulus a fifth too high. The moduli are Voigt's averages, an upper bound. Neighbours are counted within 1.32 times the cation's usual distance to its three nearest anions, and their means are over the cations. The mean bond length averages each kind of bond's median. The formation energy is from the elements' crystals and molecules, whose runs had their own cutoff and k-meshes, with no correction. The electrons' responses are plain r²SCAN's. The spectrum is of independent electrons on a finer mesh, with the empty bands raised by HSE06's shift. Tauc's line is fitted where α is 30,000 to 200,000 per cm, and no gap is given where it ends well below the cells' lowest transitions. The index is at 633 nm, from ε∞ in a finite field, with that spectrum's dispersion.", "check_against_measurements": {"summary": "Against measurements on dense films and bulk glasses of oxides and oxynitrides, this method's mean error, and its root-mean-square error in a change, were: density 1% low and 5% (45 cases); Young's modulus 18% low and 21% (29 cases); index 1% high and 3% (34 cases); dielectric constant κ 3% low and 37% (76 cases); Tauc gap 13% low and 23% (31 cases, and 1 with no value). Over amorphous materials of all sorts, they were 1% high and 2% for 50 bond lengths, and 1% high and 13% for 53 coordination numbers. No formation energy or thermal conductivity was compared.", "properties": {"density": {"bar": "met", "least_change_taken_as_resolved": "12%"}, "Young's modulus": {"bar": "missed, with an error in a change of 21% (23% among films), against a bar of 11% and 64% for predicting no change", "least_change_taken_as_resolved": "26%"}, "refractive index": {"bar": "missed, with an error in a change of 4.1% among films, against a bar of 3.5% and 19% for predicting no change", "least_change_taken_as_resolved": "7%"}, "dielectric constant κ": {"bar": "missed, with an error in a change of 37% (45% among films), against a bar of 15% and 90% for predicting no change", "least_change_taken_as_resolved": "57%"}, "mean bond length": {"bar": "missed, with an error in a change of 2.7% among films, against a bar of 2% and 22% for predicting no change", "least_change_taken_as_resolved": "4%"}, "mean coordination number": {"bar": "missed, with an error in a change of 13% (15% among films), against a bar of 10% and 69% for predicting no change", "least_change_taken_as_resolved": "17%"}}}, "atoms_in_the_cell": {"In": 4, "O": 58, "Si": 12, "Zn": 28}, "density_g_per_cm3": 4.557, "youngs_modulus_gpa": 88.082, "mean_coordination": 4.205, "mean_bond_length_angstrom": 1.908, "formation_energy_ev_per_atom": -2.064, "bulk_modulus_gpa": 87.05, "shear_modulus_gpa": 33.08, "failures": [], "structure_from_the_learned_potential": {"cubic_cell_side_angstrom": 10.925, "positions_angstrom": {"In": [[3.3, 2.74, 9.26], [3.272, 4.585, 6.69], [0.587, 0.672, 0.842], [10.524, 8.421, 10.542]], "O": [[7.073, 7.802, 2.27], [7.242, 6.354, 4.88], [6.904, 3.617, 9.715], [6.91, 4.079, 3.507], [7.452, 6.095, 8.795], [5.332, 4.354, 5.608], [3.871, 0.098, 6.286], [2.325, 1.669, 0.033], [7.955, 3.312, 6.667], [2.579, 0.227, 2.62], [2.533, 7.261, 10.413], [7.03, 2.515, 1.197], [8.52, 5.46, 0.612], [5.745, 5.546, 0.427], [9.381, 0.006, 8.646], [4.983, 10.023, 0.433], [1.849, 5.781, 8.09], [0.609, 2.394, 2.079], [7.219, 0.914, 10.017], [0.327, 6.591, 0.454], [4.873, 2.153, 10.644], [2.038, 8.617, 7.458], [9.876, 4.561, 8.063], [9.499, 8.422, 1.409], [3.917, 3.559, 2.415], [2.452, 2.8, 7.366], [10.601, 7.056, 6.029], [0.963, 0.33, 7.724], [1.77, 8.322, 1.808], [6.871, 10.24, 5.678], [1.529, 9.398, 4.374], [9.715, 7.483, 8.898], [5.787, 0.957, 3.415], [9.497, 0.958, 0.302], [5.629, 9.848, 8.038], [8.88, 1.497, 3.877], [7.717, 8.359, 7.374], [4.831, 9.304, 3.507], [4.667, 4.089, 8.181], [7.484, 8.385, 10.051], [10.077, 1.909, 6.828], [0.022, 10.591, 2.688], [5.032, 6.007, 3.611], [10.052, 10.215, 6.158], [1.177, 1.164, 4.719], [10.124, 4.016, 4.644], [10.455, 6.694, 3.402], [2.587, 5.832, 1.802], [9.132, 2.519, 9.116], [3.552, 0.271, 8.896], [8.811, 8.945, 3.892], [4.248, 6.681, 8.586], [3.047, 4.714, 10.158], [2.244, 5.24, 5.061], [0.865, 9.979, 10.422], [5.624, 1.527, 7.735], [5.315, 8.142, 6.095], [7.67, 10.331, 1.864]], "Si": [[6.436, 9.116, 6.741], [6.458, 2.339, 10.565], [1.324, 10.879, 3.657], [1.842, 6.954, 0.944], [8.078, 7.567, 8.741], [4.664, 0.294, 7.701], [8.858, 1.062, 9.759], [8.257, 8.914, 2.35], [2.886, 6.112, 9.297], [10.347, 0.362, 7.319], [6.15, 5.21, 4.495], [9.298, 3.135, 7.567]], "Zn": [[5.845, 7.763, 3.988], [2.125, 1.21, 6.401], [6.097, 3.264, 7.156], [3.268, 5.197, 3.506], [8.387, 1.205, 2.039], [8.648, 10.711, 4.833], [5.686, 5.337, 9.281], [9.019, 7.128, 4.847], [5.712, 10.466, 2.126], [6.978, 7.024, 0.516], [5.518, 2.671, 2.915], [2.486, 2.418, 1.956], [6.299, 9.921, 10.017], [9.858, 6.083, 1.755], [7.1, 4.495, 1.502], [0.104, 8.541, 2.989], [10.9, 6.187, 7.722], [0.349, 5.521, 4.799], [8.599, 4.716, 9.7], [5.098, 10.835, 4.812], [4.041, 4.841, 0.905], [0.664, 8.784, 6.093], [3.137, 9.162, 2.785], [3.75, 7.983, 7.164], [1.94, 9.977, 8.8], [3.757, 0.411, 0.021], [10.813, 2.443, 3.851], [8.381, 3.219, 4.72]]}}, "structure_relaxed_by_dft": {"cubic_cell_side_angstrom": 10.901, "positions_angstrom": {"In": [[3.256, 2.741, 9.253], [3.273, 4.575, 6.681], [0.574, 0.683, 0.847], [10.498, 8.419, 10.514]], "O": [[7.051, 7.774, 2.274], [7.237, 6.333, 4.889], [6.898, 3.596, 9.676], [6.905, 4.069, 3.5], [7.445, 6.063, 8.759], [5.312, 4.342, 5.593], [3.851, 0.101, 6.266], [2.294, 1.683, 0.032], [7.941, 3.337, 6.653], [2.575, 0.246, 2.607], [2.564, 7.269, 10.396], [7.008, 2.501, 1.193], [8.509, 5.446, 0.603], [5.747, 5.517, 0.425], [9.349, 10.868, 8.626], [4.939, 9.98, 0.436], [1.859, 5.78, 8.07], [0.577, 2.42, 2.07], [7.186, 0.897, 9.994], [0.333, 6.575, 0.411], [4.848, 2.152, 10.621], [2.039, 8.6, 7.461], [9.889, 4.535, 8.063], [9.477, 8.386, 1.397], [3.898, 3.566, 2.423], [2.412, 2.809, 7.355], [10.579, 7.046, 6.024], [0.955, 0.326, 7.721], [1.737, 8.313, 1.802], [6.854, 10.201, 5.642], [1.538, 9.379, 4.368], [9.7, 7.468, 8.874], [5.8, 0.966, 3.413], [9.466, 0.938, 0.3], [5.598, 9.809, 8.004], [8.867, 1.503, 3.872], [7.699, 8.333, 7.346], [4.802, 9.291, 3.494], [4.646, 4.06, 8.178], [7.467, 8.36, 10.024], [10.03, 1.876, 6.798], [0.02, 10.577, 2.686], [5.041, 5.999, 3.582], [10.032, 10.172, 6.134], [1.178, 1.172, 4.711], [10.124, 4.004, 4.7], [10.439, 6.666, 3.396], [2.571, 5.828, 1.799], [9.112, 2.488, 9.083], [3.554, 0.304, 8.875], [8.811, 8.917, 3.878], [4.263, 6.665, 8.571], [3.025, 4.711, 10.149], [2.259, 5.272, 5.067], [0.866, 9.971, 10.411], [5.656, 1.506, 7.685], [5.302, 8.097, 6.061], [7.648, 10.301, 1.849]], "Si": [[6.418, 9.081, 6.709], [6.436, 2.328, 10.536], [1.326, 10.861, 3.653], [1.835, 6.951, 0.931], [8.064, 7.542, 8.712], [4.661, 0.298, 7.674], [8.825, 1.036, 9.732], [8.238, 8.885, 2.341], [2.892, 6.11, 9.281], [10.316, 0.338, 7.304], [6.142, 5.2, 4.485], [9.288, 3.123, 7.541]], "Zn": [[5.83, 7.76, 3.979], [2.118, 1.211, 6.392], [6.091, 3.263, 7.154], [3.264, 5.225, 3.503], [8.361, 1.202, 2.043], [8.63, 10.691, 4.813], [5.687, 5.309, 9.262], [9.002, 7.094, 4.852], [5.695, 10.447, 2.119], [6.959, 7.003, 0.515], [5.496, 2.669, 2.886], [2.454, 2.459, 1.946], [6.255, 9.876, 9.991], [9.855, 6.081, 1.733], [7.113, 4.475, 1.51], [0.086, 8.522, 3.02], [10.884, 6.171, 7.715], [0.36, 5.52, 4.806], [8.606, 4.688, 9.679], [5.071, 10.821, 4.789], [4.042, 4.847, 0.911], [0.671, 8.767, 6.092], [3.124, 9.146, 2.75], [3.747, 7.965, 7.156], [1.955, 9.964, 8.803], [3.737, 0.425, 0.041], [10.779, 2.439, 3.855], [8.362, 3.227, 4.708]]}}, "run_times": ["melt and quench on the learned potential PET-MAD-S 1.6 (with VASP's single points, to correct its pressure), 6 runs (100 to 102 atoms): 2,092 to 4,842 s each on 16 vCPUs (AMD EPYC, Intel Xeon).", "r²SCAN+rVV10 relaxation in VASP, 6 runs (100 to 102 atoms): 1,320 to 3,405 s each on 16 vCPUs (AMD EPYC).", "r²SCAN response to a field in VASP, 4 runs (100 to 102 atoms): 1,376 to 2,945 s each on 16 vCPUs (AMD EPYC, Intel Xeon).", "r²SCAN+rVV10 force constants in VASP, 4 runs (100 to 102 atoms): 1,755 to 2,437 s each on 16 vCPUs (AMD EPYC, Intel Xeon).", "r²SCAN+rVV10 elastic constants in VASP, 6 runs (100 to 102 atoms): 2,582 to 3,337 s each on 16 vCPUs (AMD EPYC, Intel Xeon).", "HSE06 levels in VASP, 4 runs (100 to 102 atoms): 263 to 408 s each on 16 vCPUs (AMD EPYC).", "r²SCAN optical spectrum in VASP, 4 runs (100 to 102 atoms): 1,386 to 1,795 s each on 16 vCPUs (AMD EPYC, Intel Xeon).", "r²SCAN response to a field in VASP (again, by damped steps, as the Born charges had missed their sum rule) (100 atoms): 5,851 s on 16 vCPUs (AMD EPYC)."]}